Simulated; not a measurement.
{"formula": "Na2MgNpSe4", "space_group": "P2/m", "property": "Mössbauer parameters", "of": {"nucleus": "237Np"}, "method": {"name": "r²SCAN", "program": "dft", "known_error": "In our tests its isomer shifts missed 6 measured ones by 6 mm/s on average, of a range of 92."}, "notes": ["The parameters are for atoms at rest. They are calculated with harder PAW data than usual. Velocities are for the γ ray of 59.54 keV. The coupling is eQVzz, for the ground level's tabulated quadrupole moment Q of +3886 mb (Stone, IAEA, INDC(NDS)-0833, 2021).", "The isomer shift is against NpAl₂, from the density at the nucleus by a straight line that is fitted to the measured shifts of 6 sites. So few sites, of which only one is in a metal, make the known error itself unsure. The one of Np(VI) was missed by 16 mm/s when it was left out of the fit. We haven't compared this nucleus's calculated couplings with measured ones.", "Spin–orbit coupling is left out, which can move the gradients at and beside Np. In our tests it moved some heavy elements' by next to nothing, and Bi's in Bi₂Se₃ by over half.", "The gradients are those of the magnetic state, whose order, uneven filling of the orbitals or slight distortion can give a site a gradient or an asymmetry that the structure's symmetry forbids.", "The remaining notes are on the crystal's structure and ground state.", "A partly filled 5f shell has several states in r²SCAN, and a calculation can end in one that is up to 0.1 eV per atom above the lowest, with another gap and another ranking of the magnetic orders.", "The ground state's moments on neptunium are the spins alone, without the orbital moments that spin–orbit coupling brings. The real moments on neptunium, and their order, may be quite different, or they may vanish.", "r²SCAN puts the filled 5f levels of neptunium too high and the empty ones too low, so the real gap may be much wider than r²SCAN's.", "r²SCAN can choose the wrong magnetic order, or give one to a crystal that really has none."], "structure": {"cell": {"a": 6.945, "b": 4.109, "c": 7.29, "beta": 108.64}, "sites": [["Na", "1a", 0, 0, 0], ["Na", "1e", 0.5, 0.5, 0], ["Mg", "1f", 0, 0.5, 0.5], ["Np", "1g", 0.5, 0, 0.5], ["Se", "2m", 0.2374, 0, 0.7204], ["Se", "2n", 0.2531, 0.5, 0.2693]], "relaxed_in": "r²SCAN", "starting_structure": "a calculated one from the Alexandria database"}, "values": {"sites": {"Np": {"isomer_shift_mm_per_s": -1, "quadrupole_coupling_mm_per_s": null}}}, "ground_state": {"method": "r²SCAN", "program": "dft", "energy_above_hull_meV_per_atom": 15, "magnetic_order": "antiferromagnetic"}, "notes_on_the_results": {"notes": ["At Np the calculation gives a quadrupole coupling eQVzz of −29.07 mm/s, from Vzz = −14.9 at 37° to its shortest bond (to Se) and η = 0.13, with Vzz in 10²¹ V/m².", "No quadrupole coupling is given as a value, since the f shell may be partly filled, and this calculation can't be relied on for which of its orbitals are filled.", "No hyperfine field is given, since at Np it usually comes mostly from the 5f electrons' orbital moment, which needs spin–orbit coupling."]}, "run_times": {"this_property": ["r²SCAN single point with electric field gradients (16 atoms, 100 k-points, spin-polarised, 800 eV cutoff): 9.5 min on 16 vCPUs (Intel Xeon)."]}}